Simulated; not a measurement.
{"case": "Si in place of In at the interface of Au(001) on InP(001)", "method": "The results below are calculated by density functional theory, and not measured. Each follows the name of its functional. The learned potential PET-MAD relaxed 54 starting structures. From its lowest and displacements of the best, r²SCAN in our DFT code (PAW, 500 eV, Gaussian smearing of 0.1 eV) relaxed 12 to 0.02 eV/Å on a shifted 3×3 k-mesh, and gave the listed sites' values on 5×5. The slab has a dipole correction. Its two ends are held, at the distance that PET-MAD's relaxation or else the clean cell gave, unless r²SCAN's stress across it was over 0.3 GPa and so reset that. HSE06, also in our DFT code, ran on the whole cell at r²SCAN's structures. Its value is its difference from r²SCAN on 3×3, added to r²SCAN's. Taking that on 2×2 instead moves the energies and shifts that are given by up to 0.05 eV. For 2 of HSE06's sites our DFT code warned that a state with a gap or unpaired electrons might lie lower, which wasn't pursued. Band edges are the bulk crystal's in the same functional, placed in the cell by the potential at its atoms. For the lower density, only each region's lowest site, and any undistorted rival of a distorted one, were relaxed again by r²SCAN in a wider cell, with spin where they had it and values on 3×3. The meshes leave a change of under about 0.03 eV between the densities unresolved. A site has spin only where a moment is given. Nothing has spin–orbit coupling.", "check_against_measurements": "Too few measurements were found to check this method on compounds: r²SCAN missed 5 measured shifts of the barrier, all but one by hydrogen at an unknown density, by 0.06 eV (root mean square), against 0.14 eV for guessing no change. At contacts on Si and Ge the same method failed its checks of both segregation energies and shifts. No measurement tested a segregation or partition energy at a contact on a compound, which site is lowest, the barriers themselves, or any value in HSE06 or at the lower density.", "numerical_checks": "In 24 cases at contacts, r²SCAN single points in VASP came within 0.08 eV of our DFT code's for one segregation energy each and any shift, and a finer k-mesh moved those by up to 0.04 eV. A longer search found no lower site for that energy but for a form of Se in Si that only a dense sheet can take. A slab thinner by a fifth moved four dopants' energies at one contact by up to 0.07 eV from the semiconductor's interior and 0.13 eV from the metal's.", "limits": "This is one ordered interface at 0 K, with one dopant atom in each cell. It has no steps, dislocations, vacancies, clusters or second phases, which can dominate a real sample, and nothing tests whether so much of the dopant would dissolve.", "interface": "Calculated figures here are r²SCAN's, unless another method is named. Au (fcc, space group Fm-3m, with a = 4.12 Å before straining) is laid with its (001) face on InP(001), and its [1 0 0] direction along the semiconductor's [1 1 0]. The semiconductor has r²SCAN's own lattice, and the contact is strained to fit it, by +1.3% both along that direction and across it. This orientation was picked because it fits a small cell, and needn't be the one in which a real film grows. The InP ends in a plane of 4 In. The next plane has 8 Au, and the one over it 8 Au. The bonds from the semiconductor to the contact, up to 1.2 times the sum of the covalent radii, are 16 In–Au of 2.78 to 2.93 Å. The slab has 28 Å of the semiconductor under 14 Å of the contact. The contact's far face is held on the strained crystal's sites, and is bare. Hydrogen closes 6 of the 8 bonds of the semiconductor's far face, and lone pairs fill the rest. The learned potential PET-MAD searched over where each crystal ends and how the two lie, with single atoms of Au added or removed, and r²SCAN relaxed 10 of its lowest structures. The lowest of those was taken, with chemical potentials in the middle of their range. Short anneals with that potential then found no lower arrangement of the same atoms. The search may have missed a lower structure, and kept only abrupt ones, so any mixing or further reaction of the two crystals is left out. The structure wasn't compared with a measured one.", "definitions": "The segregation energy is that of the cell with Si on the lowest site found at the interface, less that with it on the lowest found in one side's interior, both in place of In. It is negative where the dopant prefers the interface, which reaches from about 4.2 Å under the boundary to 4.1 Å over it. The boundary is the height at which InP, below, meets Au. The energies in sites count from that lowest site at the interface. Every cell is neutral and has one dopant, so in an interior too the dopants form a sheet. Its carriers can pass to the other side, 1 to 2 nm away, so that reference isn't a bulk crystal's at a set Fermi level. The shift is the doped cell's barrier for electrons less the clean cell's, from the electrostatic potential at the deep atoms of each side, so that it includes any band bending in the first 1 to 2 nm. The barrier for holes changes by as much the other way. A barrier lies between the Fermi level and a band edge of bulk InP, and is negative where the Fermi level is in that band. It wasn't tried in place of P or Au or as an interstitial, where it may lie lower.", "warnings": ["Some of these results are doubtful; see the notes after them."], "dopant_density_in_1e14_per_cm2": 1.43, "segregation_energy_eV": {"from the interior of InP": {"r2SCAN": -0.65, "HSE06": -0.71}}, "electron_barrier_shift_eV": {"r2SCAN": -0.53, "HSE06": -0.58}, "lowest_site_at_the_interface": {"relaxed_in": "r2SCAN", "place": "the third atomic layer of InP", "sort": "in place of In", "height_over_the_boundary_A": -4.1, "neighbours": "4 P at 2.30 to 2.32 Å", "replaces_atom": 72}, "barriers_eV": {"r2SCAN": {"clean": {"for electrons": 0.35, "for holes": 0.68}, "doped": {"for electrons": -0.18, "for holes": 1.21}}, "HSE06": {"clean": {"for electrons": 0.46, "for holes": 0.89}, "doped": {"for electrons": -0.12, "for holes": 1.47}}}, "at_a_lower_density_in_r2SCAN": {"dopant_density_in_1e14_per_cm2": 0.72, "segregation_energy_eV": {"from the interior of InP": -0.66}, "electron_barrier_shift_eV": -0.28, "neighbours_at_the_interface": "4 P at 2.29 to 2.31 Å"}, "sites": [{"relaxed_in": "r2SCAN", "place": "the interior of InP", "sort": "in place of In", "height_over_the_boundary_A": -15.8, "neighbours": "4 P at 2.31 to 2.32 Å", "replaces_atom": 37, "counts_as_the_interface": false, "energy_eV": {"r2SCAN": 0.65, "HSE06": 0.71}, "raises_the_upper_ends_levels_against_the_lowers_by_eV": {"r2SCAN": 0.91}}, {"relaxed_in": "r2SCAN", "place": "the seventh atomic layer of InP", "sort": "in place of In", "height_over_the_boundary_A": -9.9, "neighbours": "4 P at 2.30 to 2.32 Å", "replaces_atom": 41, "counts_as_the_interface": false, "energy_eV": {"r2SCAN": 0.5}, "raises_the_upper_ends_levels_against_the_lowers_by_eV": {"r2SCAN": 0.84}}, {"relaxed_in": "r2SCAN", "place": "the third atomic layer of InP", "sort": "in place of In", "height_over_the_boundary_A": -4.1, "neighbours": "4 P at 2.30 to 2.32 Å", "replaces_atom": 72, "counts_as_the_interface": true, "energy_eV": {"r2SCAN": 0.0, "HSE06": 0.0}, "electron_barrier_shift_eV": {"r2SCAN": -0.53, "HSE06": -0.58}}, {"relaxed_in": "r2SCAN", "place": "the first atomic layer of InP", "sort": "in place of In", "height_over_the_boundary_A": -0.9, "neighbours": "2 P at 2.38 Å and 4 Au at 2.44 to 2.93 Å", "replaces_atom": 74, "counts_as_the_interface": true, "energy_eV": {"r2SCAN": 0.09, "HSE06": 0.13}, "electron_barrier_shift_eV": {"r2SCAN": -0.15, "HSE06": -0.16}}], "change_in_an_electrons_potential_energy": {"about": "In r²SCAN, with the dopant on that lowest site: the median over the other atoms in slices of 4 Å, against the deep atoms of InP.", "height_over_the_boundary_A": [-29, -26, -22, -18, -14, -10, -6, -2, 2, 6, 10, 14], "eV": [0.0, 0.0, 0.0, 0.0, 0.0, 0.0, -0.02, 0.28, 0.54, 0.53, 0.53, 0.53]}, "structures": {"about": "Cartesian positions in Å, both relaxed in r²SCAN. The doped one has the lowest site at the interface, and began from PET-MAD's relaxed structure. Atoms count from 1.", "cell": [[8.3535, 0.0, 0.0], [0.0, 8.3535, 0.0], [0.0, 0.0, 58.1638]], "boundary_z": 36.5, "held_atoms": [1, 2, 8, 9, 15, 16, 22, 23, 29, 30, 31, 32, 33, 34, 114, 115, 119, 120, 124, 125, 129, 130, 134, 135, 139, 140, 144, 145, 149, 150], "clean": ["P 4.171 6.384 7.728", "In 6.073 2.080 9.005", "P 6.258 4.172 10.475", "In 8.348 0.027 11.955", "P 8.349 2.090 13.452", "In 2.071 6.266 14.910", "P 2.084 0.001 16.388", "P 4.171 1.966 7.344", "In 6.446 6.257 9.005", "P 6.262 8.349 10.475", "In 8.348 4.154 11.955", "P 8.349 6.267 13.412", "In 2.096 2.089 14.910", "P 2.084 4.177 16.387", "P 8.348 6.140 7.344", "In 2.270 2.080 9.005", "P 2.085 4.172 10.475", "In 4.172 8.331 11.954", "P 4.172 2.090 13.412", "In 6.273 6.266 14.910", "P 6.261 0.001 16.388", "P 8.348 2.206 7.728", "In 1.896 6.257 9.005", "P 2.082 8.349 10.475", "In 4.172 4.204 11.955", "P 4.172 6.267 13.452", "In 6.248 2.089 14.910", "P 6.261 4.177 16.388", "H 4.171 7.615 7.033", "H 4.171 5.523 6.611", "H 4.171 3.371 7.124", "H 8.348 7.545 7.121", "H 8.348 3.435 7.030", "H 8.348 1.341 6.614", "In 4.173 4.180 17.865", "P 4.173 6.265 19.346", "In 6.260 2.088 20.821", "P 6.262 4.176 22.299", "In 8.350 -0.001 23.777", "P 8.350 2.087 25.255", "In 2.085 6.263 26.733", "P 2.086 -0.002 28.211", "In 4.174 4.174 29.689", "In 4.173 8.350 17.865", "P 4.173 2.088 19.341", "In 6.263 6.264 20.821", "P 6.262 -0.001 22.299", "In 8.350 4.175 23.777", "P 8.350 6.264 25.255", "In 2.086 2.086 26.733", "P 2.086 4.175 28.211", "In 4.174 -0.003 29.689", "In 8.349 4.174 17.865", "P 8.350 6.265 19.341", "In 2.086 2.088 20.821", "P 2.085 4.176 22.299", "In 4.173 -0.002 23.777", "P 4.174 2.087 25.255", "In 6.262 6.263 26.733", "P 6.262 -0.002 28.211", "In 8.351 4.174 29.689", "In 8.349 0.003 17.865", "P 8.350 2.088 19.346", "In 2.083 6.264 20.821", "P 2.085 -0.001 22.299", "In 4.173 4.176 23.777", "P 4.174 6.264 25.255", "In 6.262 2.086 26.733", "P 6.262 4.175 28.211", "In 8.351 -0.003 29.689", "P 8.351 6.262 31.167", "In 2.086 2.085 32.646", "P 2.086 4.173 34.131", "In 4.175 8.349 35.672", "P 4.174 6.262 31.167", "In 6.263 2.085 32.646", "P 6.263 4.174 34.131", "In 8.351 8.350 35.672", "Au 2.087 8.349 37.694", "Au -0.001 8.348 39.647", "Au 6.264 8.348 41.641", "Au -0.001 2.084 37.509", "Au 6.264 2.083 39.666", "Au 4.176 2.083 41.650", "Au 6.264 8.349 37.694", "Au 4.176 8.348 39.647", "Au 2.088 8.348 41.641", "Au 4.175 2.084 37.509", "Au 2.087 2.083 39.666", "Au -0.001 2.083 41.650", "P 8.351 2.086 31.167", "In 2.086 6.262 32.646", "P 2.086 8.350 34.131", "In 4.175 4.173 35.672", "P 4.174 2.086 31.167", "In 6.263 6.262 32.646", "P 6.263 8.350 34.131", "In 8.352 4.173 35.672", "Au 2.087 4.172 37.694", "Au -0.001 4.172 39.647", "Au 6.264 4.171 41.641", "Au -0.001 6.261 37.509", "Au 6.264 6.260 39.666", "Au 4.176 6.259 41.650", "Au 6.264 4.172 37.694", "Au 4.176 4.172 39.647", "Au 2.088 4.171 41.641", "Au 4.175 6.261 37.509", "Au 2.087 6.260 39.666", "Au -0.001 6.259 41.650", "Au 2.088 2.082 43.654", "Au 0.000 2.081 45.658", "Au 6.265 2.080 47.652", "Au 4.174 2.080 49.652", "Au 2.064 2.080 51.664", "Au 0.000 8.347 43.646", "Au 6.265 8.346 45.652", "Au 4.177 8.346 47.648", "Au 2.086 8.345 49.652", "Au 8.330 8.345 51.664", "Au 2.088 6.259 43.654", "Au 0.000 6.258 45.658", "Au 6.265 6.257 47.652", "Au 4.174 6.256 49.652", "Au 2.064 6.256 51.664", "Au 0.000 4.170 43.646", "Au 6.265 4.170 45.652", "Au 4.177 4.169 47.648", "Au 2.086 4.168 49.652", "Au 8.330 4.168 51.664", "Au 6.265 2.082 43.654", "Au 4.177 2.081 45.658", "Au 2.088 2.080 47.652", "Au 8.351 2.080 49.652", "Au 6.241 2.080 51.664", "Au 4.176 8.347 43.646", "Au 2.089 8.346 45.652", "Au 0.000 8.346 47.648", "Au 6.262 8.345 49.652", "Au 4.153 8.345 51.664", "Au 6.265 6.259 43.654", "Au 4.177 6.258 45.658", "Au 2.088 6.257 47.652", "Au 8.351 6.256 49.652", "Au 6.241 6.256 51.664", "Au 4.176 4.170 43.646", "Au 2.089 4.170 45.652", "Au 0.000 4.169 47.648", "Au 6.262 4.168 49.652", "Au 4.153 4.168 51.664"], "doped": ["P 4.171 6.384 7.896", "In 6.073 2.080 9.174", "P 6.257 4.173 10.640", "In 8.346 0.026 12.118", "P 8.344 2.091 13.611", "In 2.067 6.266 15.066", "P 2.078 0.002 16.540", "P 4.171 1.966 7.512", "In 6.446 6.257 9.173", "P 6.260 8.349 10.640", "In 8.346 4.155 12.117", "P 8.344 6.267 13.573", "In 2.092 2.089 15.064", "P 2.078 4.177 16.540", "P 8.348 6.140 7.512", "In 2.270 2.080 9.174", "P 2.083 4.173 10.641", "In 4.170 8.330 12.117", "P 4.169 2.090 13.571", "In 6.269 6.266 15.070", "P 6.255 0.002 16.545", "P 8.348 2.206 7.897", "In 1.896 6.257 9.173", "P 2.080 8.349 10.641", "In 4.170 4.204 12.118", "P 4.169 6.267 13.613", "In 6.244 2.089 15.067", "P 6.255 4.176 16.545", "H 4.171 7.615 7.201", "H 4.171 5.523 6.779", "H 4.171 3.371 7.293", "H 8.348 7.545 7.290", "H 8.348 3.435 7.198", "H 8.348 1.341 6.782", "In 4.164 4.179 18.017", "P 4.162 6.266 19.492", "In 6.252 2.089 20.963", "P 6.252 4.180 22.432", "In 8.330 -0.007 23.919", "P 8.330 2.088 25.379", "In 2.075 6.265 26.836", "P 2.075 0.002 28.297", "In 4.118 4.167 29.820", "In 4.164 8.353 18.017", "P 4.160 2.089 19.493", "In 6.255 6.265 20.957", "P 6.252 -0.003 22.432", "In 8.330 4.184 23.919", "P 8.312 6.265 25.409", "In 2.075 2.088 26.832", "P 2.075 4.174 28.297", "In 4.118 0.009 29.820", "In 8.345 4.172 18.017", "P 8.345 6.265 19.486", "In 2.078 2.088 20.982", "P 2.076 4.183 22.454", "In 4.174 -0.008 23.918", "P 4.174 2.088 25.379", "In 6.252 6.265 26.943", "P 6.251 0.040 28.393", "In 8.386 4.166 29.820", "In 8.345 0.006 18.017", "P 8.347 2.089 19.499", "In 2.075 6.265 20.969", "P 2.076 -0.007 22.454", "In 4.174 4.185 23.918", "P 4.191 6.265 25.409", "In 6.251 2.088 26.866", "P 6.252 4.136 28.393", "In 8.385 0.009 29.820", "P 8.334 6.265 31.247", "Si 2.077 2.087 32.642", "P 2.078 3.961 33.976", "In 4.126 8.445 35.684", "P 4.171 6.265 31.247", "In 6.253 2.087 32.778", "P 6.254 4.179 34.182", "In 8.382 8.445 35.685", "Au 2.081 8.295 37.666", "Au 0.014 8.332 39.642", "Au 6.261 8.350 41.634", "Au -0.034 2.084 37.558", "Au 6.260 2.082 39.650", "Au 4.180 2.082 41.632", "Au 6.258 8.302 37.713", "Au 4.151 8.332 39.641", "Au 2.085 8.356 41.646", "Au 4.198 2.083 37.557", "Au 2.083 2.082 39.636", "Au -0.011 2.082 41.632", "P 8.504 2.088 31.351", "In 2.076 6.264 32.691", "P 2.077 8.567 33.976", "In 4.127 4.076 35.684", "P 4.001 2.088 31.350", "In 6.253 6.264 32.736", "P 6.254 8.348 34.182", "In 8.383 4.077 35.684", "Au 2.081 4.224 37.666", "Au 0.014 4.186 39.642", "Au 6.261 4.168 41.634", "Au -0.003 6.260 37.406", "Au 6.260 6.259 39.657", "Au 4.185 6.259 41.652", "Au 6.258 4.217 37.713", "Au 4.151 4.186 39.641", "Au 2.084 4.162 41.646", "Au 4.165 6.260 37.405", "Au 2.084 6.259 39.689", "Au -0.016 6.259 41.652", "Au 2.086 2.082 43.650", "Au -0.004 2.081 45.655", "Au 6.265 2.080 47.653", "Au 4.174 2.080 49.652", "Au 2.064 2.080 51.664", "Au -0.001 8.350 43.645", "Au 6.264 8.349 45.649", "Au 4.178 8.344 47.648", "Au 2.086 8.345 49.652", "Au 8.330 8.345 51.664", "Au 2.086 6.258 43.646", "Au -0.002 6.258 45.652", "Au 6.265 6.257 47.650", "Au 4.174 6.257 49.652", "Au 2.064 6.257 51.664", "Au -0.001 4.166 43.645", "Au 6.264 4.167 45.649", "Au 4.178 4.170 47.648", "Au 2.086 4.168 49.652", "Au 8.330 4.168 51.664", "Au 6.263 2.081 43.645", "Au 4.178 2.081 45.655", "Au 2.088 2.080 47.651", "Au 8.351 2.080 49.652", "Au 6.241 2.080 51.664", "Au 4.173 8.350 43.645", "Au 2.087 8.346 45.653", "Au -0.002 8.344 47.649", "Au 6.262 8.345 49.652", "Au 4.153 8.345 51.664", "Au 6.263 6.258 43.654", "Au 4.176 6.258 45.652", "Au 2.088 6.257 47.651", "Au 8.351 6.257 49.652", "Au 6.241 6.257 51.664", "Au 4.173 4.167 43.645", "Au 2.087 4.170 45.653", "Au -0.002 4.170 47.649", "Au 6.262 4.168 49.652", "Au 4.153 4.168 51.664"]}, "notes_on_the_results": {"warnings": ["In r²SCAN a site in the first atomic layer of InP is only 0.09 eV over the interface's lowest and gives a shift of −0.15 eV, so the shift hangs on which is taken.", "In r²SCAN the Fermi level of the doped cell lies at or past a band edge of InP. Carriers then limit the shift, which depends on the method's gap and the slab's thickness.", "In HSE06 the Fermi level of the doped cell lies at or past a band edge of InP. Carriers then limit the shift, which depends on the method's gap and the slab's thickness.", "In r²SCAN a site about halfway to the interior of InP differs from the like site there by −0.16 eV, so that reference depends on its depth or its neighbours."]}, "run_times": ["r²SCAN relaxation in our DFT code, 14 runs (150 atoms): 434 to 1,038 s each on 16 vCPUs (AMD EPYC).", "search of the dopant's sites with the learned potential PET-MAD (150 atoms): 309 s on 16 vCPUs (AMD EPYC).", "r²SCAN single point in our DFT code, 6 runs (150 to 300 atoms): 338 to 667 s each on 32 vCPUs (AMD EPYC).", "r²SCAN single point in our DFT code, 13 runs (150 atoms): 102 to 881 s each on 16 vCPUs (AMD EPYC).", "HSE06 single point in our DFT code, 4 runs (150 atoms): 376 to 855 s each on 60 vCPUs (AMD EPYC, Intel Xeon).", "HSE06 single point in our DFT code, 4 runs (150 atoms): 227 to 326 s each on 32 vCPUs (AMD EPYC).", "r²SCAN relaxation in our DFT code, 6 runs (300 atoms): 477 to 687 s each on 32 vCPUs (AMD EPYC).", "r²SCAN band edges of a bulk crystal in our DFT code, 2 runs (2 atoms): 6 to 7 s each on 16 vCPUs (AMD EPYC).", "HSE06 band edges of a bulk crystal in our DFT code (2 atoms): 11 s on 16 vCPUs (AMD EPYC)."]}